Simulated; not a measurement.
{"formula": "CsH4I3", "space_group": "C2/m", "property": "refractive index and optical absorption", "method": {"name": "r²SCAN+rVV10 by independent particles, moved to HSE06's gap, without excitons, local fields, phonons or spin–orbit coupling", "program": "dft", "known_error": "In our tests on 54 crystals with direct gaps over 1.2 eV, it missed the refractive index measured below the gap by 3% on average, while Abbe numbers were about a quarter too high, and absorption near the edge was often only half the measured."}, "notes": ["Local fields would lower the index and the absorption most for light polarised perpendicular to its layers. In our tests on four layered semiconductors, that index less the one within the layers was 0.2 to 0.6 too high, so a large birefringence may be half the real one, and a small one many times too small or of the wrong sign. If p, d or f levels of I form a band edge, spin–orbit coupling mixes them, which can shrink the spread between polarisations.", "The onsets share the error of HSE06's gap. In our tests on 150 semiconductors to which it gave 1 to 4 eV, HSE06 missed the measured gap by 0.3 eV on average, and was up to about 1 eV too narrow in ionic ones.", "Coordinates of k are in the reciprocal axes of the conventional cell.", "The remaining notes are on the crystal's structure and ground state.", "The gap in r²SCAN+rVV10 is typically 20 to 30% too narrow, by our tests.", "With spin–orbit coupling a gap in r²SCAN+rVV10 is usually too narrow, so it needn't be nearer the real one than the gap without."], "caution": "Some of these results are doubtful; see the notes after them.", "values": {"refractive_index_at_long_wavelengths": 2.14, "electronic_permittivity": 4.58, "refractive_index_at_589_nm": 2.6, "refractive_index_at_589_nm_by_polarisation": {"at 31° from c": 1.71, "along b": 1.78, "at 46° from a": 3.77}, "birefringence_at_long_wavelengths": 1.153, "birefringence_at_589_nm": 2.061, "abbe_number": null, "onset_of_direct_absorption_at_1_per_μm_eV": 2.59, "onset_above_band_gap_eV": 0.18, "onset_of_direct_absorption_at_10_per_μm_eV": 2.59, "direct_absorption_at_589_nm_per_μm": 0, "efficiency_of_an_ideal_solar_cell_0.5_μm_thick_by_direct_absorption_percent": 10.0}, "structure": {"cell": {"a": 16.352, "b": 5.167, "c": 6.003, "beta": 104.73}, "sites": [["Cs", "2a", 0, 0, 0], ["H", "4i", 0.1648, 0, 0.474], ["H", "4i", 0.1881, 0, 0.3819], ["I", "2d", 0, 0.5, 0.5], ["I", "4i", 0.3444, 0, 0.121]], "relaxed_in": "r²SCAN+rVV10", "starting_structure": "a calculated one from the Alexandria database"}, "ground_state": {"method": "r²SCAN+rVV10", "program": "dft", "energy_above_hull_meV_per_atom": 31, "magnetic_order": "none"}, "notes_on_the_results": {"notes": ["Every transition is moved up by 0.44 eV, which makes the least direct gap 2.59 eV, as in HSE06. The band gap in HSE06 is 2.40 eV, and without phonons nothing is absorbed between the two.", "The transition across r²SCAN+rVV10's least direct gap, at a point near k = (0.08, 0.04, −0.49), is allowed: its Kane energy 2|p|²/m is 1.44 eV, as a mean over polarisations. Another strong transition lies only 0.14 eV higher, and isn't counted.", "Some polarisation reaches 1 per μm at 2.59 eV, and at 5.81 eV all of them do, a spread of 3.22 eV. The first polarisation lies at 44° from a and the last at 9° from c, 70° apart. In between, the strongest absorption falls back to 0.18 per μm, at 5.29 eV.", "Up to 10 eV, the mean ε₂, smoothed by 0.1 eV, has peaks of 11 at 2.9 eV, 3.9 at 3.6 eV, 2.2 at 4.2 eV and 4.2 at 8.1 eV.", "The mean index rises by 1.4598 from 656 to 486 nm, for an Abbe number of 1.1, which doesn't count, since the crystal absorbs at or near those wavelengths.", "Sunlight (AM1.5G) offers 7.5 mA/cm² above the band gap of 2.40 eV, of which a film 500 nm thick on a mirror, with no reflection at its front, absorbs 5.2 by direct transitions. With only the radiative loss of a perfect absorber with that gap, a film's efficiency would be 10.0%.", "Spin–orbit coupling, which is left out, narrows the least direct gap by 0.25 eV, and may move the onsets by as much."]}, "run_times": {"this_property": ["HSE06 single point with band energies (8 atoms, 48 k-points, bands at 9 k-points): 13 s on 16 vCPUs (AMD EPYC).", "r²SCAN+rVV10 single point with independent-particle optics (8 atoms, 72 k-points, 76 bands, k·p interpolation between the k-points): 38 s on 4 vCPUs (AMD EPYC).", "r²SCAN+rVV10 single point with independent-particle optics (8 atoms, 72 k-points, 1 k-point for the optics, 16 empty bands): 20 s on 4 vCPUs (AMD EPYC).", "Together these used 7.3 vCPU-minutes."]}}